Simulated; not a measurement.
{"formula": "BaFe2CmO5", "space_group": "P4/mmm", "property": "magnetocrystalline anisotropy and orbital moments", "method": {"name": "r²SCAN with spin–orbit coupling, in the projected form, self-consistently", "program": "dft", "known_error": "On insulators with first-row d³ or high-spin d⁵ ions in our tests, it missed the measured anisotropy by up to 0.35 meV per magnetic atom. On eight of those in the DFT code, second variation missed by up to 0.13 meV, which was half of that crystal's measured value, and gave the wrong sign for one with a tiny anisotropy. r²SCAN has no unique form for spins that can tilt. On 60 random magnets with small cells, in the DFT code but with older PAW data and coarser k-meshes, the spin–orbit part in its multicollinear form, which we trust less, differed from the projected form's by a median of 21%, and had the other sign for 6."}, "notes": ["These values belong to the calculated collinear order, which may well not be the real one, and another order would have others.", "The anisotropy is for 0 K, and includes the dipolar energy.", "The remaining notes are on the crystal's structure and ground state.", "Nearly all the compounds of Cm from which the hull is built are copies of like elements' compounds, so a missing competing phase is likelier than usual.", "In our tests on oxides, the gap in r²SCAN with a U missed measured ones by 0.5 eV on average, and was about as often too wide as too narrow.", "r²SCAN+U can choose the wrong magnetic order, or give one to a crystal that really has none."], "caution": "The crystal's structure or ground state is in some doubt; see the notes after the results.", "structure": {"cell": {"a": 3.969, "c": 7.553}, "sites": [["Ba", "1a", 0, 0, 0], ["Fe", "2h", 0.5, 0.5, 0.2664], ["Cm", "1b", 0, 0, 0.5], ["O", "1c", 0.5, 0.5, 0], ["O", "4i", 0, 0.5, 0.303]], "relaxed_in": "r²SCAN+U (U = 2.5 eV on Fe)", "starting_structure": "a calculated one, made by putting other elements into a structure from the Materials Project or the Crystallography Open Database, with its cell estimated from like compounds, by learned potentials and a fit to DFT's volumes"}, "values": {"anisotropy_constant_MJ_per_m3": 0.47, "anisotropy_energy_meV_per_magnetic_atom": 0.12, "easy_axis": "[1 −1 0]", "hard_axis": "c", "direction_is_clear_of_the_known_error": false}, "ground_state": {"method": "r²SCAN+U", "program": "dft", "energy_above_hull_meV_per_atom": 17, "magnetic_order": "antiferromagnetic"}, "notes_on_the_results": {"notes": ["In the calculated order, spins are opposed in half of the Cm–Fe pairs at 3.31 Å and in none of the Fe–Fe pairs at 3.53 Å. The real crystal's pattern can be another.", "The anisotropy is from self-consistent runs with spin–orbit coupling, which is too strong in a 5f shell for second variation. In r²SCAN, without the coupling, the spin moments within atomic spheres are Fe ±3.58, Cm ±6.51 μB. This calculation leaves out the U, so its moments and gap differ from the ground state's. The magnetic atoms are taken to be those of Fe and Cm. Without spin–orbit coupling, and on a rough k-mesh, the gap is about 0.5 eV. With the coupling, the narrowest in the self-consistent runs is 0.51 eV.", "The easiest direction comes out as [1 −1 0]. Spins along [110] cost 0.116 meV per magnetic atom more, and along c, the hardest, 0.175. The barrier between the first two is K = 0.47 MJ/m³. K is less than semilocal functionals can miss by for half-filled f shells, so which direction is easier isn't settled. The order has less symmetry than the crystal, and these directions are for one of its domains.", "The half-filled 5f shell's orbital moment isn't found here, so no magnetisation, anisotropy field or hardness is given. None of our tests had such a shell.", "The dipolar part is summed over the spin density of the run without spin–orbit coupling. It leaves out each atom's field on itself, taking an atom to be all the points that lie nearest to it. With touching spheres as the atoms, it would be −0.175 meV per magnetic atom, in place of −0.177.", "In its projected form, r²SCAN sees the spin density only along the direction that is being tested, so a tilt of the spins away from that direction has no exchange field.", "The finest k-mesh has 243 points, with a smearing of 0.05 eV. The directions are compared by their free energies at that smearing. The PAW data and the cutoff, of 594 eV, are the defaults of the DFT code.", "The remaining notes are on the crystal's structure and ground state.", "The crystal lies 17 meV per atom above another structure of this formula, one built by analogy with a form of BaNdFe₂O₅, in space group Pmma.", "The lowest calculated mixture of competing phases rests on the fitted energy of Fe, with which that metal's compounds are usually off by 0.1 eV for each of its atoms, and seldom by over 0.3. Alloys and other metal-rich compounds of Fe are left out in r²SCAN+U, and one of them might lower the mixture."]}, "run_times": {"this_property": ["r²SCAN single point (18 atoms, 64 k-points, spin-polarised): 7 s on 16 vCPUs (Intel Xeon).", "NumPy and SciPy, dipolar sum over the spin density: 3 s on 16 vCPUs (Intel Xeon).", "r²SCAN single point with force-theorem magnetic anisotropy, continued from the converged state (18 atoms, 64 k-points, spin-polarised): 28 s on 16 vCPUs (Intel Xeon).", "r²SCAN+SOC single point, 6 runs (18 atoms, non-collinear): from 24 s (64 k-points) to 66 s (243 k-points) on 16 vCPUs (Intel Xeon), summing to 4.5 min.", "Together these used 82 vCPU-minutes."]}}